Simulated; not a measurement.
{"formula": "HfRh3", "space_group": "Pm-3m", "property": "sound speeds, the Debye temperature, and rough estimates of the thermal conductivity", "method": {"name": "Christoffel's equation for sound, starting from the crystal as relaxed in PBE+D3", "program": "dft", "run_in": "PBE+D3", "by_quantity": ["Debye temperature, longitudinal speed of sound, transverse speed of sound: PBE+D3, from the elastic constants"], "in_general": "The elastic constants, from strained cells in the ground state's own method, give the speeds and the Debye temperature. Cahill's model gives the conductivity of a glass, and Slack's formula a rough one for the crystal, with no scattering calculated and the anharmonicity guessed from Poisson's ratio. In our test on 51 measured crystals, with r²SCAN's elastic constants, Slack's was typically off by a factor of 2.6, either way. The ground state's own program gives the stresses. Our own scripts fit the elastic constants to them, and apply the published formulas."}, "structure": {"cell": {"a": 3.908}, "sites": [["Hf", "1a", 0, 0, 0], ["Rh", "3c", 0, 0.5, 0.5]], "relaxed_in": "PBE+D3", "starting_structure": "a measured one from the Crystallography Open Database"}, "values": {"longitudinal_sound_speed_of_a_polycrystal_in_km/s": 5.48, "shear_sound_speed_of_a_polycrystal_in_km/s": 3.06, "Debye_mean_of_the_sound_speeds_in_km/s": 3.38, "highest_sound_speed_in_any_direction_in_km/s": 5.83, "lowest_sound_speed_in_any_direction_in_km/s": 2.5, "acoustic_impedance_of_a_polycrystal_in_MRayl": 74.3, "Debye_temperature_from_the_elastic_constants_in_K": 409, "least_lattice_thermal_conductivity_at_300_K_by_Cahill's_model_in_W/(m_K)": 0.94, "lattice_thermal_conductivity_at_300_K_by_Slack's_formula_in_W/(m_K)": null}, "notes_on_the_results": {"notes": ["Sound, from the elastic constants by the DFT code's PBE+D3: in a polycrystal 5.48 km/s lengthwise and 3.06 in shear, from a bulk modulus of 238 GPa, a shear modulus of 127 GPa and a density of 13.56 g/cm³. Its acoustic impedance is 74.3 MRayl.", "The three waves' speeds in km/s are 5.09, 3.51 and 3.51 along a. Over all directions they range from 2.50 to 5.83.", "Debye temperature: 409 K, from a mean speed of 3.38 km/s, which is over the single crystal's directions and weights the slowest waves most.", "Cahill's model gives 0.94 W/(m K) at 300 K for the conductivity that its lattice would have as a glass, which is roughly the least that it could have.", "In PBE+D3 it is a metal, whose electrons carry and scatter heat, so Slack's estimate is left out."]}, "run_times": {"this_calculation": ["PBE+D3 relaxation in a fixed cell for the elastic constants, 2 runs (4 atoms, 19×19×19 k-mesh, 1 step): 7 to 9 s each on 16 vCPUs (AMD EPYC)."]}}